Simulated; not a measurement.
{"formula": "Ag2AlBS4", "space_group": "I-4", "property": "vacancy", "of": {"defect": "S vacancy", "charge": 0}, "method": {"name": "r²SCAN supercell, relaxed in a fixed cell", "program": "dft", "known_error": "In 25 pure metals the vacancy's energy was 0.3 eV from the measured one on average and up to 1.1 eV off, and five vacancies other than O's in compounds with a gap were 0.2 to 1.1 eV too low; no alloy or metallic compound was checked, and of magnetic compounds only two oxides, whose O vacancies were 0.3 and 0.9 eV too high."}, "notes": ["It is in a supercell of 64 atoms that repeats every 11.2 Å.", "In the compound the chemical potential of S is at most its element's, and wherever it is lower, the vacancy costs less by as much.", "Only the neutral defect was calculated, though in a crystal with a gap a charged one may cost less.", "The remaining notes are on the crystal's structure and ground state.", "r²SCAN puts Cu's and Ag's filled d levels too high, so such a compound's gap is typically 0.6 to 1.1 eV too narrow, and can close."], "values": {"formation_energy_with_its_atom_put_in_its_element_eV": 2.64, "the_same_with_no_atom_moved_eV": 4.4, "element_as": "orthorhombic S₈ (space group Fddd)", "change_of_net_moment_muB": 0.0}, "structure": {"cell": {"a": 5.59, "c": 9.546}, "sites": [["Ag", "2a", 0, 0, 0], ["Ag", "2c", 0, 0.5, 0.25], ["Al", "2b", 0, 0, 0.5], ["B", "2d", 0, 0.5, 0.75], ["S", "8g", 0.1821, 0.2784, 0.6353]], "relaxed_in": "r²SCAN", "starting_structure": "a calculated one from the Alexandria database"}, "ground_state": {"method": "r²SCAN", "program": "dft", "energy_above_hull_meV_per_atom": 28, "magnetic_order": "none"}, "notes_on_the_results": {"notes": ["Relaxing moves the nearest atoms: 1 B by 0.62 Å outwards; 1 Al by 0.24 Å inwards. The distances that shorten by 0.4 Å or more, to under 3.6 Å, are 1 Ag–Ag from 3.68 to 2.68 Å, 1 Ag–Al from 3.95 to 2.65 Å, 1 Ag–Al from 3.68 to 2.68 Å, 1 Ag–Ag from 3.68 to 3.10 Å and 1 Ag–B from 3.68 to 3.24 Å. Further out, 2 Ag move by 0.8 to 1.0 Å.", "The crystal's gap in r²SCAN is 2.56 eV, and the vacancy leaves no level deep in it, and no free electrons or holes. Its empty levels lie down to about 0.3 eV under the conduction band, and its filled levels lie up to about 0.2 eV above the valence band, so any electrons that it frees lie there or lower.", "A learned potential (PET-OMat) gave DFT its first guess. It also pushed the atoms around this vacancy to look for other minima, and the lowest that it reached in that way led DFT to the same energy as another starting structure. From the undistorted crystal, DFT reached the same energy."]}, "run_times": {"this_property": ["The learned potential PET-OMat, relaxations of a supercell with a vacancy (63 atoms, 1 defect position): 66 s on 16 vCPUs (AMD EPYC).", "r²SCAN relaxation in a fixed cell, 4 runs (9 k-points): from 31 s (64 atoms, 5 steps) to 84 s (63 atoms, 10 steps) on 16 vCPUs (AMD EPYC), summing to 3.4 min.", "r²SCAN single point, 8 runs (63 atoms): from 21 s (9 k-points) to 61 s (9 k-points, spin-polarised) on 16 vCPUs (AMD EPYC), summing to 5.5 min.", "r²SCAN single point, 2 runs (8 atoms): 6 s (72 k-points) and 7 s (128 k-points) on 4 vCPUs.", "Together these used 2.7 vCPU-hours.", "Its runs, timed or not, include those on the perfect crystal, but not any shared ones behind its element's energy."]}}